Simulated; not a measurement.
{"material": "amorphous La₀.₈Ta₀.₂O₁.₇ on InGaAs₂", "family": "amorphous insulators on silicon, germanium and other cubic channels", "design": {"channel": "InGaAs2", "host": "La", "guest": "Ta", "share": 0.2, "nitrogen": 0}, "what": "one periodic stack of amorphous La₀.₈Ta₀.₂O₁.₇ and InGaAs₂(001), with two interfaces", "formula": "Ga24In24La37Ta9As40O90", "method": "A stack is periodic, with two abrupt interfaces on InGaAs₂(001), and has no native oxide, interlayer, hydrogen or fixed charge. Both of the channel's faces end in Ga and In. The insulator has just enough extra anions to take the electrons of the faces' cut bonds. The channel is an unstrained, ordered cell of eight atoms, and not a random alloy. The insulator was melted and quenched between the faces by the learned potential PET-MAD, with every mass set to 25 u, under restraints that keep the channel whole, its back bonds free of anions, the anions apart and the film unpolarised. Then r²SCAN relaxed it for up to about eight steps at one k-point, with the channel's inner planes held, and lined up the two sides by the potentials at their atoms. The insulator's edges are medians over 6 cells of the glass alone, which PET-MAD quenched and r²SCAN relaxed. They are from PBE0 with 1/ε∞ of exact exchange, in one snapshot of PET-MAD's zero-point and 300 K vibrations. The channel's edges are HSE06's at r²SCAN's lattice, with the valence edge raised as spin–orbit coupling raises r²SCAN's. The code is our DFT code, but for the channel's lattice and spin–orbit shift and the glass's ε∞, which are VASP's.", "check_against_measurements": {"summary": "This method failed its check, against internal photoemission from one group on 12 channels and photoemission from seven groups on silicon. Between channels, a change in the insulator's conduction edge over the channel's valence edge was 0.68 eV off (root mean square), where 0.5 was allowed and predicting no change gives 0.70. A change of insulator was 0.69 eV off for electrons, against 0.64, and 0.87 for holes, against 0.92. Without silica, both were about twice as far off as predicting no change. Against internal photoemission, the conduction edges of insulators other than silica lay 0.5 eV too low on silicon, on average, and 0.5 eV too high on germanium. Barriers for holes were 0.7 eV too high on average, and Al₂O₃'s and HfO₂'s on silicon 0.9 to 2.3 eV too high. Nine of the alloy channels weren't compared, SiGe among them. The channel's gap, which the barrier for electrons subtracts, is unchecked, as are the density, the permittivity and the bonds.", "properties": {}}, "caveats": ["The potential feels no long-range field, and it sets where the ions near the interface end up, and so the interface's dipole. Melting eight pairs again in r²SCAN moved their mean barriers by up to 0.7 eV, and the standard errors leave that out.", "A stack has a gap if r²SCAN gives it over 0.3 eV at its one k-point. The others are averaged in, and the mean is unsound if they are the majority.", "By our own rule, a cell is partly crystallised if its cations' strongest Bragg peak is over half a perfect crystal's. Glassy ones have 0.15 to 0.4 of it, and some lie between.", "The hybrid's gaps of these glasses can miss those of real films by about 2 eV either way. Silica's is 9.9 eV against a measured 8.9 (Afanas'ev and Stesmans, 2000)."], "this_stack": {"electron_barrier_ev": 2.826, "hole_barrier_ev": 2.139, "r2scan_gap_at_one_k_point_ev": 1.522}, "mean_of_all_stacks": {"electron_barrier_ev": 2.931, "hole_barrier_ev": 2.033, "percent_with_a_gap": 100.0}, "partly_crystallised": false, "strongest_bragg_peak_of_the_cations": 0.271, "mean_atom_of_the_channel_faces": {"bonds_to_insulator_anions": 2.062, "bonds_to_insulator_cations": 0.0, "bonds_along_the_face": 0.0, "share_with_under_four_bonds": 0.0}, "largest_force_left_ev_angstrom": 0.07, "quench_ps": 13.8, "structure_from_learned_potential": {"lattice_angstrom": [[11.782, 0.0, 0.0], [0.0, 11.782, 0.0], [0.0, 0.0, 32.407]], "sites_fractional": [["Ga", 0.0134, 0.0335, 0.4611], ["In", 0.2378, 0.2474, 0.4622], ["Ga", 0.061, 0.5331, 0.4574], ["In", 0.2782, 0.7597, 0.4591], ["Ga", 0.4977, 0.0014, 0.448], ["In", 0.7096, 0.2323, 0.4463], ["Ga", 0.5378, 0.4986, 0.4505], ["In", 0.7322, 0.7222, 0.4562], ["As", 0.1257, 0.3795, 0.4106], ["As", 0.3765, 0.1335, 0.4111], ["As", 0.1198, 0.8825, 0.4193], ["As", 0.4017, 0.6284, 0.4114], ["As", 0.6168, 0.3754, 0.3992], ["As", 0.881, 0.1256, 0.4107], ["As", 0.6213, 0.8701, 0.4091], ["As", 0.9025, 0.6299, 0.4156], ["Ga", 0.0016, 0.2536, 0.3651], ["In", 0.2465, 0.0001, 0.3655], ["Ga", 0.0035, 0.756, 0.3666], ["In", 0.2581, 0.5065, 0.3649], ["Ga", 0.4931, 0.2473, 0.3612], ["In", 0.7522, 0.9995, 0.3632], ["Ga", 0.5041, 0.7515, 0.3627], ["In", 0.766, 0.5107, 0.3638], ["As", 0.1151, 0.125, 0.3181], ["As", 0.385, 0.375, 0.3181], ["As", 0.1151, 0.625, 0.3181], ["As", 0.385, 0.875, 0.3181], ["As", 0.6151, 0.125, 0.3181], ["As", 0.885, 0.375, 0.3181], ["As", 0.6151, 0.625, 0.3181], ["As", 0.885, 0.875, 0.3181], ["Ga", 0.0, 0.0, 0.2727], ["In", 0.25, 0.25, 0.2727], ["Ga", 0.0, 0.5, 0.2727], ["In", 0.25, 0.75, 0.2727], ["Ga", 0.5, 0.0, 0.2727], ["In", 0.75, 0.25, 0.2727], ["Ga", 0.5, 0.5, 0.2727], ["In", 0.75, 0.75, 0.2727], ["As", 0.1151, 0.375, 0.2272], ["As", 0.385, 0.125, 0.2272], ["As", 0.1151, 0.875, 0.2272], ["As", 0.385, 0.625, 0.2272], ["As", 0.6151, 0.375, 0.2272], ["As", 0.885, 0.125, 0.2272], ["As", 0.6151, 0.875, 0.2272], ["As", 0.885, 0.625, 0.2272], ["Ga", 0.0, 0.25, 0.1818], ["In", 0.25, 0.0, 0.1818], ["Ga", 0.0, 0.75, 0.1818], ["In", 0.25, 0.5, 0.1818], ["Ga", 0.5, 0.25, 0.1818], ["In", 0.75, 0.0, 0.1818], ["Ga", 0.5, 0.75, 0.1818], ["In", 0.75, 0.5, 0.1818], ["As", 0.1151, 0.125, 0.1363], ["As", 0.385, 0.375, 0.1363], ["As", 0.1151, 0.625, 0.1363], ["As", 0.385, 0.875, 0.1363], ["As", 0.6151, 0.125, 0.1363], ["As", 0.885, 0.375, 0.1363], ["As", 0.6151, 0.625, 0.1363], ["As", 0.885, 0.875, 0.1363], ["Ga", 0.9993, 0.004, 0.0924], ["In", 0.2522, 0.2487, 0.089], ["Ga", 0.9998, 0.4995, 0.0915], ["In", 0.2463, 0.7552, 0.0927], ["Ga", 0.4988, 0.0031, 0.089], ["In", 0.7408, 0.257, 0.0877], ["Ga", 0.5058, 0.4942, 0.0896], ["In", 0.7544, 0.7422, 0.0899], ["As", 0.1162, 0.3821, 0.0439], ["As", 0.3782, 0.1212, 0.0397], ["As", 0.1214, 0.8902, 0.0477], ["As", 0.3815, 0.6254, 0.0499], ["As", 0.6196, 0.3847, 0.0351], ["As", 0.8815, 0.1214, 0.0453], ["As", 0.6249, 0.8747, 0.0437], ["As", 0.8928, 0.6177, 0.0422], ["Ga", 0.9897, 0.2603, 0.0029], ["In", 0.2567, 0.9808, 0.9905], ["Ga", 0.0235, 0.7495, 0.0064], ["In", 0.2261, 0.5371, 0.0013], ["Ga", 0.5027, 0.2335, 0.9943], ["In", 0.8007, 0.9511, 0.0009], ["Ga", 0.4795, 0.7667, 0.0069], ["In", 0.8005, 0.4962, 0.9817], ["La", 0.2976, 0.731, 0.9293], ["La", 0.7209, 0.9972, 0.5188], ["O", 0.1083, 0.4141, 0.885], ["O", 0.4165, 0.906, 0.4838], ["O", 0.7684, 0.3073, 0.4988], ["O", 0.9459, 0.6049, 0.9134], ["La", 0.1338, 0.8063, 0.8314], ["La", 0.0157, 0.7647, 0.6816], ["O", 0.5896, 0.2383, 0.7184], ["La", 0.0181, 0.0199, 0.9203], ["La", 0.5057, 0.2431, 0.8823], ["O", 0.1812, 0.3374, 0.6573], ["La", 0.2185, 0.5316, 0.6427], ["La", 0.6667, 0.4569, 0.5417], ["O", 0.4876, 0.4149, 0.4957], ["O", 0.4976, 0.4075, 0.8329], ["O", 0.0692, 0.3497, 0.5764], ["O", 0.3331, 0.8877, 0.5871], ["O", 0.3503, 0.4653, 0.7559], ["Ta", 0.0264, 0.5513, 0.87], ["O", 0.3939, 0.6994, 0.7234], ["O", 0.1178, 0.0638, 0.5545], ["La", 0.7003, 0.8906, 0.6712], ["La", 0.8236, 0.7607, 0.5764], ["La", 0.9518, 0.2783, 0.5158], ["O", 0.649, 0.5795, 0.4783], ["O", 0.3917, 0.186, 0.6031], ["O", 0.4934, 0.688, 0.9587], ["La", 0.8331, 0.7729, 0.9107], ["O", 0.2875, 0.2907, 0.5231], ["Ta", 0.7615, 0.1382, 0.8293], ["La", 0.2142, 0.0215, 0.7476], ["O", 0.4885, 0.527, 0.5759], ["Ta", 0.0101, 0.5082, 0.5677], ["O", 0.4135, 0.0804, 0.9064], ["O", 0.0874, 0.1639, 0.4754], ["O", 0.5985, 0.1371, 0.9657], ["O", 0.619, 0.2756, 0.5693], ["O", 0.9713, 0.3836, 0.7171], ["La", 0.2202, 0.2993, 0.9318], ["O", 0.6187, 0.0573, 0.6533], ["La", 0.7855, 0.5494, 0.6662], ["O", 0.4998, 0.7697, 0.8022], ["O", 0.0368, 0.0988, 0.6286], ["O", 0.1847, 0.5583, 0.5725], ["O", 0.9857, 0.6661, 0.5548], ["La", 0.6031, 0.6455, 0.7526], ["La", 0.4798, 0.288, 0.7742], ["O", 0.8936, 0.9316, 0.7036], ["O", 0.4586, 0.6001, 0.8801], ["Ta", 0.9728, 0.03, 0.5729], ["O", 0.3019, 0.5123, 0.9435], ["La", 0.0343, 0.2648, 0.8347], ["O", 0.7975, 0.9737, 0.5843], ["O", 0.8936, 0.1781, 0.5758], ["O", 0.3956, 0.8758, 0.9774], ["La", 0.1591, 0.77, 0.5694], ["O", 0.6583, 0.1086, 0.8763], ["O", 0.6654, 0.823, 0.7382], ["Ta", 0.4383, 0.8621, 0.5445], ["O", 0.9, 0.693, 0.7345], ["O", 0.7279, 0.0045, 0.7995], ["O", 0.3236, 0.7403, 0.523], ["O", 0.8605, 0.1502, 0.6777], ["O", 0.8368, 0.7468, 0.648], ["La", 0.2074, 0.2098, 0.592], ["O", 0.6979, 0.6054, 0.5974], ["O", 0.4599, 0.1226, 0.8115], ["O", 0.5376, 0.7525, 0.5622], ["O", 0.2605, 0.6616, 0.8001], ["La", 0.7031, 0.4582, 0.8526], ["O", 0.9722, 0.8735, 0.8728], ["O", 0.1555, 0.599, 0.7153], ["O", 0.176, 0.1746, 0.794], ["La", 0.3025, 0.4803, 0.845], ["O", 0.7564, 0.8138, 0.5098], ["Ta", 0.9926, 0.0514, 0.683], ["O", 0.4251, 0.3102, 0.9529], ["O", 0.1275, 0.4342, 0.796], ["O", 0.4236, 0.8308, 0.8809], ["La", 0.8648, 0.8578, 0.7743], ["O", 0.076, 0.1809, 0.9658], ["La", 0.9539, 0.5293, 0.7684], ["La", 0.4737, 0.2029, 0.5367], ["La", 0.7268, 0.1864, 0.619], ["La", 0.9798, 0.3211, 0.6471], ["O", 0.8765, 0.1612, 0.8722], ["La", 0.174, 0.32, 0.7375], ["La", 0.3553, 0.8259, 0.6609], ["O", 0.1187, 0.9401, 0.6855], ["O", 0.6772, 0.2679, 0.812], ["Ta", 0.5338, 0.7285, 0.8573], ["O", 0.8633, 0.4475, 0.567], ["O", 0.9926, 0.6603, 0.8248], ["O", 0.5963, 0.1091, 0.4749], ["O", 0.1249, 0.1485, 0.8838], ["O", 0.5449, 0.7984, 0.6401], ["O", 0.7455, 0.4914, 0.7432], ["O", 0.1454, 0.6841, 0.9796], ["La", 0.505, 0.9528, 0.7774], ["O", 0.0192, 0.4663, 0.5067], ["O", 0.9098, 0.4532, 0.8404], ["La", 0.2884, 0.0802, 0.852], ["O", 0.1892, 0.9268, 0.9333], ["O", 0.4053, 0.9731, 0.7121], ["O", 0.1756, 0.7334, 0.6382], ["O", 0.2954, 0.934, 0.8025], ["O", 0.1703, 0.6368, 0.8758], ["O", 0.6494, 0.8127, 0.8842], ["La", 0.4548, 0.1483, 0.6747], ["La", 0.5481, 0.9624, 0.9265], ["O", 0.0544, 0.8852, 0.7737], ["O", 0.3841, 0.6398, 0.6349], ["Ta", 0.2865, 0.6085, 0.7484], ["O", 0.3116, 0.2951, 0.8697], ["O", 0.6562, 0.6333, 0.8266], ["O", 0.068, 0.1494, 0.7167], ["O", 0.8788, 0.1928, 0.7904], ["O", 0.5965, 0.5906, 0.6702], ["O", 0.9287, 0.0183, 0.5118], ["O", 0.9996, 0.8793, 0.5921], ["O", 0.1893, 0.6048, 0.4756], ["O", 0.8799, 0.3393, 0.9722], ["O", 0.6557, 0.3502, 0.9094], ["Ta", 0.5411, 0.642, 0.6167], ["La", 0.7652, 0.1958, 0.9357], ["O", 0.7812, 0.3573, 0.6559], ["La", 0.5173, 0.5025, 0.9465], ["O", 0.0054, 0.5253, 0.6295], ["La", 0.3349, 0.5196, 0.5255], ["O", 0.9209, 0.8316, 0.9743], ["O", 0.7138, 0.5723, 0.9339], ["La", 0.7806, 0.287, 0.7322], ["O", 0.3362, 0.21, 0.7272], ["O", 0.7842, 0.9843, 0.9384], ["O", 0.5302, 0.9962, 0.5479]]}, "structure_after_r2scan": {"lattice_angstrom": [[11.782, 0.0, 0.0], [0.0, 11.782, 0.0], [0.0, 0.0, 32.407]], "sites_fractional": [["Ga", 0.0065, 0.0315, 0.4644], ["In", 0.2237, 0.2416, 0.4608], ["Ga", 0.0534, 0.5312, 0.4554], ["In", 0.273, 0.7602, 0.4586], ["Ga", 0.485, 0.9929, 0.4467], ["In", 0.6943, 0.225, 0.4458], ["Ga", 0.527, 0.4962, 0.4499], ["In", 0.7225, 0.715, 0.4551], ["As", 0.1193, 0.3763, 0.409], ["As", 0.3689, 0.1312, 0.4101], ["As", 0.1128, 0.882, 0.42], ["As", 0.3967, 0.6293, 0.4106], ["As", 0.6109, 0.3738, 0.3988], ["As", 0.8783, 0.1275, 0.4124], ["As", 0.6157, 0.8665, 0.4081], ["As", 0.897, 0.6302, 0.4147], ["Ga", 0.9984, 0.2509, 0.3646], ["In", 0.2415, 0.9955, 0.3656], ["Ga", 0.0017, 0.7558, 0.3666], ["In", 0.2565, 0.5043, 0.3651], ["Ga", 0.4897, 0.2441, 0.361], ["In", 0.7512, 0.9979, 0.3643], ["Ga", 0.501, 0.749, 0.362], ["In", 0.7632, 0.5081, 0.3642], ["As", 0.1151, 0.125, 0.3181], ["As", 0.385, 0.375, 0.3181], ["As", 0.1151, 0.625, 0.3181], ["As", 0.385, 0.875, 0.3181], ["As", 0.6151, 0.125, 0.3181], ["As", 0.885, 0.375, 0.3181], ["As", 0.6151, 0.625, 0.3181], ["As", 0.885, 0.875, 0.3181], ["Ga", 0.0, 0.0, 0.2727], ["In", 0.25, 0.25, 0.2727], ["Ga", 0.0, 0.5, 0.2727], ["In", 0.25, 0.75, 0.2727], ["Ga", 0.5, 0.0, 0.2727], ["In", 0.75, 0.25, 0.2727], ["Ga", 0.5, 0.5, 0.2727], ["In", 0.75, 0.75, 0.2727], ["As", 0.1151, 0.375, 0.2272], ["As", 0.385, 0.125, 0.2272], ["As", 0.1151, 0.875, 0.2272], ["As", 0.385, 0.625, 0.2272], ["As", 0.6151, 0.375, 0.2272], ["As", 0.885, 0.125, 0.2272], ["As", 0.6151, 0.875, 0.2272], ["As", 0.885, 0.625, 0.2272], ["Ga", 0.0, 0.25, 0.1818], ["In", 0.25, 0.0, 0.1818], ["Ga", 0.0, 0.75, 0.1818], ["In", 0.25, 0.5, 0.1818], ["Ga", 0.5, 0.25, 0.1818], ["In", 0.75, 0.0, 0.1818], ["Ga", 0.5, 0.75, 0.1818], ["In", 0.75, 0.5, 0.1818], ["As", 0.1151, 0.125, 0.1363], ["As", 0.385, 0.375, 0.1363], ["As", 0.1151, 0.625, 0.1363], ["As", 0.385, 0.875, 0.1363], ["As", 0.6151, 0.125, 0.1363], ["As", 0.885, 0.375, 0.1363], ["As", 0.6151, 0.625, 0.1363], ["As", 0.885, 0.875, 0.1363], ["Ga", 0.0005, 0.0028, 0.0924], ["In", 0.2519, 0.2486, 0.0882], ["Ga", 0.0011, 0.499, 0.0919], ["In", 0.246, 0.7551, 0.0922], ["Ga", 0.4994, 0.0015, 0.0877], ["In", 0.7419, 0.2546, 0.0882], ["Ga", 0.504, 0.4957, 0.0895], ["In", 0.7528, 0.744, 0.0896], ["As", 0.1134, 0.3806, 0.0442], ["As", 0.3765, 0.1194, 0.0391], ["As", 0.1234, 0.8923, 0.0474], ["As", 0.3772, 0.6221, 0.0497], ["As", 0.6148, 0.3801, 0.038], ["As", 0.8815, 0.119, 0.0474], ["As", 0.6203, 0.8708, 0.0424], ["As", 0.8944, 0.6194, 0.0451], ["Ga", 0.9851, 0.2565, 0.0038], ["In", 0.2553, 0.9819, 0.9877], ["Ga", 0.0212, 0.7521, 0.0071], ["In", 0.2225, 0.5345, 1.0], ["Ga", 0.4999, 0.2331, 0.9934], ["In", 0.7939, 0.9576, 0.0012], ["Ga", 0.4707, 0.7633, 0.0054], ["In", 0.7864, 0.488, 0.9925], ["La", 0.287, 0.7279, 0.9266], ["La", 0.7075, 0.9907, 0.5157], ["O", 0.0935, 0.4063, 0.8825], ["O", 0.4045, 0.8965, 0.4821], ["O", 0.7362, 0.284, 0.5027], ["O", 0.9238, 0.5877, 0.9112], ["La", 0.113, 0.7966, 0.8305], ["La", 0.9931, 0.7555, 0.675], ["O", 0.5695, 0.2253, 0.7148], ["La", 0.0045, 0.0105, 0.9209], ["La", 0.4954, 0.243, 0.8779], ["O", 0.1602, 0.3339, 0.6572], ["La", 0.1977, 0.5238, 0.6398], ["La", 0.6432, 0.4512, 0.5427], ["O", 0.4717, 0.4143, 0.4942], ["O", 0.4802, 0.4054, 0.8267], ["O", 0.0515, 0.3439, 0.5735], ["O", 0.326, 0.8781, 0.5875], ["O", 0.3327, 0.457, 0.7518], ["Ta", 0.0079, 0.5414, 0.8676], ["O", 0.3768, 0.6963, 0.725], ["O", 0.1043, 0.0007, 0.5558], ["La", 0.6811, 0.8866, 0.6694], ["La", 0.7987, 0.7445, 0.5745], ["La", 0.9246, 0.2787, 0.5155], ["O", 0.6405, 0.5733, 0.4777], ["O", 0.3574, 0.1696, 0.5983], ["O", 0.4663, 0.6798, 0.9582], ["La", 0.8208, 0.7567, 0.9156], ["O", 0.2779, 0.2794, 0.5208], ["Ta", 0.7464, 0.1249, 0.8275], ["La", 0.1917, 0.0134, 0.7478], ["O", 0.4641, 0.5255, 0.5758], ["Ta", 0.996, 0.5073, 0.564], ["O", 0.4024, 0.0852, 0.9087], ["O", 0.0825, 0.1568, 0.4842], ["O", 0.6, 0.1399, 0.9664], ["O", 0.5896, 0.2773, 0.5736], ["O", 0.9467, 0.3762, 0.7144], ["La", 0.2124, 0.2984, 0.9306], ["O", 0.5959, 0.0513, 0.6486], ["La", 0.7702, 0.5404, 0.6658], ["O", 0.4827, 0.7662, 0.8018], ["O", 0.023, 0.0853, 0.6258], ["O", 0.1659, 0.5531, 0.5695], ["O", 0.9689, 0.6638, 0.551], ["La", 0.5788, 0.6419, 0.7514], ["La", 0.4586, 0.2782, 0.7697], ["O", 0.8754, 0.9202, 0.701], ["O", 0.4385, 0.6031, 0.8782], ["Ta", 0.9514, 0.0095, 0.5741], ["O", 0.2831, 0.5013, 0.9414], ["La", 0.0206, 0.2538, 0.8336], ["O", 0.7813, 0.9633, 0.5815], ["O", 0.8849, 0.1656, 0.5742], ["O", 0.3955, 0.8789, 0.9771], ["La", 0.1404, 0.7812, 0.5675], ["O", 0.643, 0.1032, 0.8758], ["O", 0.6427, 0.8184, 0.7362], ["Ta", 0.4281, 0.8517, 0.5446], ["O", 0.874, 0.6746, 0.7282], ["O", 0.7161, 0.9878, 0.8003], ["O", 0.3109, 0.7367, 0.5228], ["O", 0.8424, 0.1367, 0.6742], ["O", 0.8063, 0.7374, 0.6457], ["La", 0.1812, 0.1871, 0.5794], ["O", 0.6773, 0.588, 0.5989], ["O", 0.4384, 0.1129, 0.8098], ["O", 0.5289, 0.7446, 0.5631], ["O", 0.2385, 0.6505, 0.7977], ["La", 0.6878, 0.4443, 0.8342], ["O", 0.9628, 0.8588, 0.8781], ["O", 0.1379, 0.5955, 0.7114], ["O", 0.1585, 0.1666, 0.7923], ["La", 0.2844, 0.4757, 0.8425], ["O", 0.7401, 0.8072, 0.5081], ["Ta", 0.9768, 0.039, 0.6805], ["O", 0.4267, 0.3141, 0.9527], ["O", 0.1136, 0.4273, 0.7924], ["O", 0.4164, 0.837, 0.88], ["La", 0.844, 0.8406, 0.7713], ["O", 0.0719, 0.1803, 0.9664], ["La", 0.9397, 0.519, 0.7658], ["La", 0.4606, 0.1949, 0.5357], ["La", 0.7109, 0.1801, 0.6175], ["La", 0.9666, 0.31, 0.6445], ["O", 0.8617, 0.1524, 0.8701], ["La", 0.1566, 0.3107, 0.7345], ["La", 0.334, 0.8151, 0.6616], ["O", 0.1017, 0.9289, 0.685], ["O", 0.6523, 0.2464, 0.8081], ["Ta", 0.522, 0.7275, 0.8568], ["O", 0.8468, 0.4462, 0.5587], ["O", 0.9723, 0.6512, 0.8225], ["O", 0.5813, 0.102, 0.4726], ["O", 0.1105, 0.1388, 0.8827], ["O", 0.5253, 0.7856, 0.6408], ["O", 0.7221, 0.4671, 0.7557], ["O", 0.1405, 0.683, 0.9801], ["La", 0.4816, 0.9453, 0.7749], ["O", 0.0139, 0.4593, 0.5036], ["O", 0.898, 0.441, 0.8368], ["La", 0.2758, 0.0682, 0.8538], ["O", 0.1851, 0.9228, 0.9324], ["O", 0.3833, 0.9651, 0.7098], ["O", 0.1602, 0.7295, 0.6342], ["O", 0.2705, 0.9243, 0.803], ["O", 0.1511, 0.6291, 0.8745], ["O", 0.6396, 0.8009, 0.8875], ["La", 0.43, 0.1388, 0.6701], ["La", 0.5421, 0.9663, 0.925], ["O", 0.0297, 0.8786, 0.7739], ["O", 0.3685, 0.6229, 0.6406], ["Ta", 0.267, 0.5998, 0.7459], ["O", 0.3, 0.2905, 0.8683], ["O", 0.6408, 0.6331, 0.8256], ["O", 0.0465, 0.1405, 0.7145], ["O", 0.8597, 0.185, 0.7887], ["O", 0.5803, 0.5779, 0.6725], ["O", 0.9152, 0.006, 0.5119], ["O", 0.9692, 0.8619, 0.5992], ["O", 0.1815, 0.6041, 0.4723], ["O", 0.8687, 0.3347, 0.9764], ["O", 0.648, 0.3596, 0.901], ["Ta", 0.5214, 0.6308, 0.6193], ["La", 0.7578, 0.2071, 0.9317], ["O", 0.7659, 0.3491, 0.6532], ["La", 0.5186, 0.5011, 0.9411], ["O", 0.982, 0.5218, 0.6253], ["La", 0.3165, 0.5158, 0.5238], ["O", 0.9144, 0.8335, 0.9764], ["O", 0.7002, 0.5839, 0.9506], ["La", 0.7622, 0.2716, 0.7305], ["O", 0.3172, 0.1997, 0.7242], ["O", 0.7861, 0.9965, 0.9398], ["O", 0.5171, 0.9885, 0.5452]]}, "definitions": "The barrier for holes is the channel's valence edge less the insulator's, and that for electrons is the insulator's conduction edge less the channel's. By our own rule, the glass's valence edge passes over one filled level for every 20 anions, which in oxides usually puts it 0.2 to 0.7 eV under the highest, and with nitrogen can put it further. Its conduction edge passes over up to as many empty levels that are spread over fewer than ten atoms.", "run_times": ["r²SCAN and HSE06 on the channel's crystal in our DFT code (8 atoms): 279 s on 16 vCPUs (AMD EPYC).", "melt, quench and vibrations of the glass with PET-MAD, 6 runs (92 atoms): 777 to 932 s each on 4 vCPUs (Intel Xeon).", "r²SCAN relaxation of the glass in our DFT code, 6 runs (92 atoms): 192 to 1,017 s each on 16 vCPUs (AMD EPYC, Intel Xeon).", "levels of the glass in our DFT code, once with HSE06 and twice with dielectric-dependent PBE0, 6 runs (92 atoms): 218 to 322 s each on 16 vCPUs (AMD EPYC).", "melt and quench of the insulator on the channel with PET-MAD, 10 runs (224 atoms): 436 to 1,439 s each on 16 vCPUs (AMD EPYC, Intel Xeon).", "r²SCAN relaxation of the stack in our DFT code, 10 runs (224 atoms): 288 to 660 s each on 16 vCPUs (AMD EPYC, Intel Xeon)."]}